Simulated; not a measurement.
{"title": "A matched pair for the selective deposition of Ru: Ru(EtCp)(dmpd), with BuSH as the inhibitor, on TiN(100) and on SiO₂", "precursor": "Ru(EtCp)(dmpd) [(2,4-dimethylpentadienyl)(ethylcyclopentadienyl)ruthenium]", "inhibitor": "BuSH [butanethiol]", "co-reactant": "H₂ [hydrogen]", "series": ["Selective deposition: each precursor, after BuSH [butanethiol], on two surfaces. The first is bare TiN(100), and the second is amorphous SiO₂ with 4.1 OH per nm²", "Selective deposition: Ru(EtCp)(dmpd) [(2,4-dimethylpentadienyl)(ethylcyclopentadienyl)ruthenium], after each inhibitor, on two surfaces. The first is bare TiN(100), and the second is amorphous SiO₂ with 4.1 OH per nm²"], "method": "Plane-wave PAW DFT, on periodic slabs. Learned potentials quenched any glass and proposed the poses and paths, and r²SCAN+rVV10 refined the lowest, so it gives the structures, bond lengths and charges. The other functionals' energies are single points on those structures, with hybrids only where the slab has a gap. A lower pose or path may exist, and only a few sorts of first reaction were searched. On a layer those were up to three sorts at what is left of the surface, and one attack on the inhibitor.", "known_errors": "Such calculations failed our test of whether they predict a measured selectivity. A kinetic rule, which we fixed beforehand, turned their energies into a call of growth on one surface, on the other, or with no selectivity. It was right for 22 of 50 published cases (44%), where always saying “no selectivity” is right for 25. Of the 25 selective cases it got 6 and had 3 backwards, and it called 9 of the other 25 selective. Where all the functionals agreed it was right for 19 of 38. On 24 further cases it got 11, as does that same guess. This tests the slabs, the energies and that rule together, and says nothing of any one energy's accuracy. The simpler comparisons of rates that are given here weren't tested themselves, and neither they nor the methods' agreement should be read as a forecast of whether or where a film grows. Each surface is one small, ideal patch, which is taken to stay as it is. A rate is that of the most reactive site that was found, however scarce, so a face with few such sites can seem as reactive as one with many. Steps, grain boundaries, dirt, later reactions, the precursor's decomposition in the gas and the growth of nuclei are left out, so a ratio of first steps' rates isn't a film's selectivity. This method's transition states missed our check against measurements: r²SCAN+rVV10 put 18 of 19, mostly of small molecules on silicon and metals, lower against the gas than experiments do, and was off by 0.38 eV on average (76% of their mean size, or 3.7 decades in a rate at 250 °C), and rev-vdW-DF2 by 0.30 eV (59%). A second check judged r²SCAN+rVV10's mean errors by pass marks that we fixed beforehand. Its measurements are mostly of small molecules, and its desorptions mostly of weakly bound ones, near 200 K. The 55 free-energy barriers to desorption from metals were 22% off, mostly too high, which passes, but is no better than guessing one value for all (rev-vdW-DF2 was 30% off, mostly too low, and misses). Without Au and Ag r²SCAN+rVV10's error is 32%, which would miss. The 31 on bare oxides and graphite were 18% off, which passes (rev-vdW-DF2 was 29% off, and misses). The 20 prefactors of desorption were 1.5 decades off, mostly too high, which only just passes, but is no better than guessing one value for all. The 16 free-energy barriers to a first reaction on metals were 26% off, mostly too low, which misses (rev-vdW-DF2 was 26% off, mostly too low, and misses). The 14 free-energy barriers to a layer's decomposition on metals were 51% off, mostly too high, which misses, and is no better than guessing one value for all (rev-vdW-DF2 was 50% off, and misses). The worst was four times too high, in a perfect layer that left its fragments no free site, and 3 more layers gave no value. The 10 chances that a precursor reacts at a collision were 4.2 decades off, too high in 8, which misses, and is no better than guessing one value for all (rev-vdW-DF2 was 4.0 decades off, too high in 8, and misses). About half of those references are our estimates from the dose that saturates a face, whereas the calculation is for its best site. The 12 chances that H₂ or CH₄ reacts at a collision with a metal were 1.6 decades off, too high in 12, which passes (rev-vdW-DF2 was 1.0 decades off, too high in 10, and passes). The 43 full layers' densities were 27% off, which misses. On metals the outcome was right for 42 of 43 molecules that react on heating, and 18 of 27 that leave whole, which misses. Another 5 of its slowest cases hadn't ended. No rate was checked for a precursor of Mo, Ru or Hf, on a native oxide, or for any precursor on a layer. The SiO₂ slab isn't in its lowest form. The values here count from the slab as it was prepared, unless they say otherwise.", "definitions": "Energies are electronic ones, in eV, with no zero-point term. A binding energy, a top and a reaction energy count from the surface and the molecule apart, and are negative where they lie lower. A reaction's top is its highest saddle, or what stands in for one, and its products may lie higher still. Its barrier is that top above the whole molecule's bound state, as it's given. No barrier was searched between that state and the gas or a path's start, so the desorption barrier is taken as the binding's size. A reaction's values are those of the site where its path was followed, and its product may lie lower at another. A table of the fastest reaction's rates takes each method's own fastest at each temperature. But on a layer each reaction's way in from the gas was followed too, and gives the top where it's the harder step. A layer's loss counts from the intact layer, with any co-reactant apart. It's that of one of the better-held molecules, so a weaker one may go sooner, and the last ones later. A method that has no value for it is given r²SCAN+rVV10's in the fates. Those and the uptakes are a freshly dosed layer's, before any co-reactant. A star marks what is bound to the surface, and ·H a molecule or ligand that has taken up a hydrogen.", "rates": {"about": "Rates are by transition-state theory, from each named method's energies on r²SCAN+rVV10's structures, with a value for each temperature. The spread is the range of the methods' logarithms. rev-vdW-DF2 and optB88-vdW are close kin, so their agreement shows little. Gases are ideal, with their translation, rigid rotation, symmetry number and spin. Calculated vibrations are r²SCAN+rVV10's harmonic ones, of the whole molecule and of the surface's light atoms that it engages. A small imaginary one counts as real, and any under 50 cm⁻¹ is raised to that. Estimated vibrations come from a rule of ours, which turns a gas's rigid motions into soft vibrations and is fitted to calculated ones, so their prefactors are only typical ones. On 919 calculated states, most of them outside that fit, it misses the free energy's thermal part by 12% on average (about 13-fold in a rate at 280 °C), and by far more with bulky ligands, so it's shifted to match a like calculated state where there is one. For a bulky precursor that is bonded or reacting on an insulator's layer, that shift instead comes from fits of ours to how tightly its structure is held, made on about 4,000 calculated states. With each face left out in turn, they miss those states' thermal part by 5% on average (about threefold in a rate at 250 °C). They're less sure in the most crowded states, and at a top that is no saddle. On a conductor's layer the same fits are used, and are less sure, since they were made on insulators. They're corrected there by half of their mean miss on the clean face, for that precursor or else for others. Every site is taken to cover 0.2 nm², to match the calculated one, to ignore its neighbours and to trap each molecule that strikes it while it's empty. Desorption follows from that by detailed balance. “At once” marks a constant over kT/h, about 10¹³ s⁻¹, where this theory fails and no spread is given. A reaction's rate is how fast an unreacted site is converted for good, if that were its only reaction. A product can fall back until its by-product leaves, or until a further step uses it up, which is assumed to take a second. Only the time that a site spends unreacted is counted, so a rate can exceed that step's. A layer's group that leaves as a molecule counts as lost only once it's in the gas. An H atom that splits off an arriving molecule on a metal is assumed not to return. The rate includes the wait for a molecule, so it can't exceed the collisions, and methods that all reach that limit may still differ on the barrier. Tunnelling, other conformers and a weakly bound molecule's free gliding are left out, so the spread isn't the whole error. These are single steps on an ideal face, and not rates of growth.", "celsius": [150, 250, 350], "pressures_Pa": {"precursor": 10, "inhibitor": 100, "co-reactant": 100}}, "surfaces": {"TiN(100)": {"is": "bare TiN(100)", "work_function_eV": {"r²SCAN+rVV10": 2.79}}, "SiO₂": {"is": "amorphous SiO₂ with 4.1 OH per nm²", "note": "This is one patch of 1.5 nm² of one glass, whose sites differ from each other and from other patches'. It has strained small rings, and hollows about 5 Å deep.", "slab's_band_edges_from_the_vacuum_eV": {"r²SCAN+rVV10": {"highest_filled": -8.15, "lowest_empty": -1.93}, "HSE06-D3(BJ)": {"highest_filled": -9.09, "lowest_empty": -1.75}}}}, "precursor_on_the_clean_surfaces": {"TiN(100)": {"cell": "1.16 nm², 104 atoms before the gas, 3×3 k-points and 510 eV", "whole_molecule": {"shortest_distances_Å": {"its H to the face's Ti": 2.2}, "bader_charge_of_the_bound_molecule_e": -0.08, "binding_energy_eV": {"r²SCAN+rVV10": -1.18, "rev-vdW-DF2": -0.95, "optB88-vdW": -1.2, "spread": "0.25 eV (21%)"}, "vibrations": "calculated", "desorption": {"log10_prefactor_per_second_at_250_C": 17.9, "log10_rate_constant_per_second": {"r²SCAN+rVV10": [4.9, 7.4, 9.0], "rev-vdW-DF2": [7.6, 9.6, 10.9], "optB88-vdW": [4.7, 7.3, 8.9], "spread": [2.9, 2.3, 2.0]}}}, "fastest_reaction_by_r²SCAN+rVV10_at_250_C": {"equation": "Ru(EtCp)(dmpd) → Ru(EtCp)* + dmpd*", "doubts": ["Some of these results are doubtful; see the notes after them."], "sort": "scission of its Ru–dmpd bond", "lengths_at_its_top_Å": {"Ru–C, parting": 4.51}, "bader_charge_of_the_gas's_atoms_at_its_end_e": -1.0, "reaction_energy_eV": {"r²SCAN+rVV10": -1.68, "rev-vdW-DF2": -1.23, "optB88-vdW": -1.62, "spread": "0.45 eV (27%)"}, "vibrations": "calculated", "log10_prefactor_per_second_at_250_C": 12.5, "notes_on_the_results": {"doubts": ["One of its bonds parts where no saddle was located, so its saddle is that of another stage.", "On its path the molecule comes near its periodic image, so the values include that contact.", "Its reaction energy is that of a lower form of the product, to which no way was calculated."]}}, "other_reactions": [{"equation": "Ru(EtCp)(dmpd) → C₁₄H₁₉Ru* + H*, by C–H scission, with the H going to the face's N", "r²SCAN+rVV10": {"reaction_energy_eV": -0.44}, "notes_on_the_results": {"doubts": ["At 250 °C its product mostly falls back."]}}, {"equation": "Ru(EtCp)(dmpd) → Ru(dmpd)* + EtCp*", "doubts": ["Some of these results are doubtful; see the notes after them."], "r²SCAN+rVV10": {"reaction_energy_eV": -2.13}, "notes_on_the_results": {"doubts": ["Another proposed path, which might be lower, came to nothing in DFT.", "On its path the molecule comes near its periodic image, so the values include that contact.", "Its reaction energy is that of a lower form of the product, to which no way was calculated."]}}, {"equation": "Ru(EtCp)(dmpd) → C₁₄H₁₉Ru* + H*, by C–H scission, on the face's metal atoms", "r²SCAN+rVV10": {"reaction_energy_eV": -0.71}}]}}, "inhibitor_on_the_clean_surfaces": {"TiN(100)": {"cell": "1.16 nm², 104 atoms before the gas, 3×3 k-points and 510 eV", "whole_molecule": {"shortest_distances_Å": {"its S to the face's Ti": 2.68}, "bader_charge_of_the_bound_molecule_e": -0.04, "binding_energy_eV": {"r²SCAN+rVV10": -1.06, "rev-vdW-DF2": -0.93, "optB88-vdW": -1.07, "spread": "0.14 eV (13%)"}, "vibrations": "calculated", "desorption": {"log10_prefactor_per_second_at_250_C": 17.6, "log10_rate_constant_per_second": {"r²SCAN+rVV10": [6.0, 8.3, 9.8], "rev-vdW-DF2": [7.6, 9.6, 10.8], "optB88-vdW": [5.9, 8.2, 9.7], "spread": [1.7, 1.4, 1.1]}}}, "fastest_reaction_by_r²SCAN+rVV10_at_250_C": {"equation": "BuSH → SBu* + H*, by S–H scission, with the H going to the face's N", "doubts": ["Some of these results are doubtful; see the notes after them."], "sort": "scission of its S–H bond at the face's N", "lengths_at_its_top_Å": {"S–H, parting": 1.55, "H–N, forming": 1.45}, "bader_charge_of_the_gas's_atoms_at_its_end_e": -0.27, "vibrations": "calculated and estimated", "log10_prefactor_per_second_at_250_C": 13.4, "notes_on_the_results": {"doubts": ["By r²SCAN+rVV10 at 250 °C its H could return within a second, so its rate holds only if that H is carried off."]}}, "other_reactions": [{"equation": "BuSH → SBu* + H*, by S–H scission, on the face's metal atoms"}, {"equation": "BuSH → SH* + C₄H₉*"}]}, "SiO₂": {"whole_molecule": {"shortest_distances_Å": {"its S to the face's H": 2.17}, "bader_charge_of_the_bound_molecule_e": 0.09, "binding_energy_eV": {"r²SCAN+rVV10": -0.94, "rev-vdW-DF2": -0.9, "optB88-vdW": -1.14, "HSE06-D3(BJ)": -1.03, "ωB97M-V": -0.94, "spread": "0.24 eV (26%)"}, "vibrations": "calculated", "desorption": {"log10_prefactor_per_second_at_250_C": 17.4, "log10_rate_constant_per_second": {"r²SCAN+rVV10": [7.6, 9.5, 10.8], "rev-vdW-DF2": [8.1, 9.9, 11.1], "optB88-vdW": [5.2, 7.5, 9.1], "HSE06-D3(BJ)": [6.5, 8.6, 10.0], "ωB97M-V": [7.6, 9.5, 10.8], "spread": [2.9, 2.4, 2.0]}}}, "fastest_reaction_by_r²SCAN+rVV10_at_250_C": {"equation": "OH* + BuSH → SBu* + H₂O", "sort": "condensation of its S–H with the face's O–H group", "lengths_at_its_top_Å": {"S–H, parting": 1.68, "Si–O, parting": 1.74, "H–O, forming": 1.16, "Si–S, forming": 2.47}, "desorption_barrier_of_the_by_product_eV": {"r²SCAN+rVV10": 0.2, "rev-vdW-DF2": 0.06, "optB88-vdW": 0.13, "HSE06-D3(BJ)": 0.06, "ωB97M-V": 0.17, "spread": "0.14 eV (70%)"}, "vibrations": "calculated", "log10_prefactor_per_second_at_250_C": 11.9}, "other_reactions": [{"equation": "BuSH → SBu* + H*, by S–H scission, opening one of the face's Si–O bonds", "notes_on_the_results": {"doubts": ["At 250 °C its product mostly falls back.", "A path with a saddle 0.12 eV lower was passed over, for its poorer product or its other stages."]}}]}}, "inhibitor_layers": {"TiN(100)": {"form": "a layer of C₄H₉S from BuSH, held by S–Ti bonds (BuSH → C₄H₉S* + ½ H₂)", "doubts": ["Some of these results are doubtful; see the notes after them."], "molecules_in_the_cell": 10, "molecules_per_nm2": 5.6, "height_Å": 7.6, "bonds_to_the_face": {"S–Ti": {"for_each_molecule": 1.8, "mean_Å": 2.59}}, "share_of_the_face_hidden_from_above": 1.0, "widest_opening_from_above_Å": 0.1, "widest_opening_with_one_missing_Å": 0.3, "energy_of_adding_the_first_eV": {"r²SCAN+rVV10": -1.57, "rev-vdW-DF2": -1.33, "optB88-vdW": -1.49, "spread": "0.24 eV (15%)"}, "loss_by_heat": {"equation": "C₄H₉S* → C₄H₉* + S*", "doubts": ["Like thiolates on this face pass their alkyl to a neighbour's S, over far lower tops. No such path was calculated here, so the layer may go sooner than this.", "Some of these results are doubtful; see the notes after them."], "reaction_energy_eV": {"r²SCAN+rVV10": 2.25, "rev-vdW-DF2": 2.47, "optB88-vdW": 2.38, "spread": "0.22 eV (10%)"}, "vibrations": "calculated and estimated", "notes_on_the_results": {"doubts": ["By r²SCAN+rVV10 at 250 °C its product mostly falls back, so its rate of crossing is an upper limit on its decomposing by this path.", "A stretch of its way has no located saddle, and a higher one may lie there.", "In C₄H₉S* → C₄H₉* + S* nothing was followed to the gas. Its products lie where the path ended, which may be far above their lowest places. So the molecule may decompose nearly as fast as it crosses that top.", "The layer is crowded, in that its weakest molecule gains up to 0.6 eV less than a lone one in r²SCAN+rVV10. Any one molecule's loss can relieve that, so a fast loss may only thin the layer."]}}, "loss_by_H₂": {"equation": "C₄H₉S* + H₂ → BuSH + H* (one of its paths)", "doubts": ["Some of these results are doubtful; see the notes after them."], "vibrations": "calculated", "notes_on_the_results": {"doubts": ["A stretch of its way has no located saddle, and a higher one may lie there.", "This is of H₂'s binding. No bound state of the whole molecule was found.", "The layer is crowded, in that its weakest molecule gains up to 0.6 eV less than a lone one in r²SCAN+rVV10. Any one molecule's loss can relieve that, so a fast loss may only thin the layer."]}}, "notes_on_the_results": {"doubts": ["The program warned of the cell with 8 molecules (density in vacuum).", "The program warned of the cell with 10 molecules (density in vacuum).", "The program warned of the cell with 11 molecules (density in vacuum)."]}}, "SiO₂": {"form": "a layer of C₄H₉S from BuSH, held by S–Si bonds, in place of some of the face's OH (BuSH + OH* → C₄H₉S* + H₂O)", "molecules_in_the_cell": 5, "molecules_per_nm2": 3.4, "height_Å": 3.5, "bonds_to_the_face": {"S–Si": {"for_each_molecule": 1.0, "mean_Å": 2.11}}, "share_of_the_face_hidden_from_above": 0.94, "widest_opening_from_above_Å": 1.6, "widest_opening_with_one_missing_Å": 2.4, "face's_protons_left_in_the_cell": {"O–H": 1}, "energy_of_adding_the_first_eV": {"r²SCAN+rVV10": 0.24, "rev-vdW-DF2": 0.19, "optB88-vdW": 0.06, "HSE06-D3(BJ)": 0.06, "ωB97M-V": 0.2, "spread": "0.18 eV (75%)"}, "notes_on_the_results": {"doubts": ["By r²SCAN+rVV10 this form wouldn't be taken up in 100 s at 100 Pa and then stay for a second, between 100 and 300 °C, so the layer may not form.", "At 200 °C, with the inhibitor at 100 Pa and what it gives off at 0.1 Pa, this layer's free energy is about 1.7 eV a cell above that of the clean face, by r²SCAN+rVV10 and a lone molecule's thermal terms. So it would fill only with more of the inhibitor, or less of that gas."]}}}, "precursor_on_a_full_layer": {"TiN(100)": {"cell": "1.78 nm², with 300 atoms in the slab and its layer, 2×2 k-points and a cutoff of 510 eV", "not_searched": ["The clean face's reaction Ru(EtCp)(dmpd) → C₁₄H₁₉Ru* + H*, by C–H scission, on the face's metal atoms wasn't searched here.", "The clean face's reaction Ru(EtCp)(dmpd) → C₁₄H₁₉Ru* + H*, by C–H scission, with the H going to the face's N wasn't searched here."], "whole_molecule": {"shortest_distances_Å": {"its H to an inhibitor's H": 2.27}, "height_of_its_Ru_above_the_undisturbed_layer's_highest_heavy_atom_Å": 3.6, "bader_charge_of_the_bound_molecule_e": 0.01, "binding_energy_eV": {"r²SCAN+rVV10": -0.46, "rev-vdW-DF2": -0.4, "optB88-vdW": -0.62, "spread": "0.22 eV (48%)"}, "vibrations": "estimated", "desorption": {"log10_rate_constant_per_second": {"r²SCAN+rVV10": ["at once", "at once", "at once"], "rev-vdW-DF2": ["at once", "at once", "at once"], "optB88-vdW": [12.9, "at once", "at once"]}}}, "notes_on_the_results": {"doubts": ["The search met a form of the layer that lies 0.61 eV below the one that it was given, and its energies count from that."]}}, "SiO₂": "It wasn't calculated, since this layer isn't shown to stay at any of these temperatures, by any of the methods."}, "precursor_on_a_layer_with_one_molecule_missing": {"TiN(100)": {"cell": "1.78 nm², with 286 atoms in the slab and its layer, 2×2 k-points and a cutoff of 510 eV", "not_searched": ["The clean face's reaction Ru(EtCp)(dmpd) → C₁₄H₁₉Ru* + H*, by C–H scission, on the face's metal atoms wasn't searched here.", "The clean face's reaction Ru(EtCp)(dmpd) → C₁₄H₁₉Ru* + H*, by C–H scission, with the H going to the face's N wasn't searched here."], "whole_molecule": {"shortest_distances_Å": {"its Ru to an inhibitor's H": 3.17}, "height_of_its_Ru_above_the_undisturbed_layer's_highest_heavy_atom_Å": 2.9, "bader_charge_of_the_bound_molecule_e": 0.02, "binding_energy_eV": {"r²SCAN+rVV10": -0.59, "rev-vdW-DF2": -0.52, "optB88-vdW": -0.76, "spread": "0.24 eV (41%)"}, "vibrations": "estimated", "desorption": {"log10_rate_constant_per_second": {"r²SCAN+rVV10": ["at once", "at once", "at once"], "rev-vdW-DF2": ["at once", "at once", "at once"], "optB88-vdW": [11.1, 12.6, "at once"]}}}, "notes_on_the_results": {"doubts": ["The search met a form of the layer that lies 0.19 eV below the one that it was given, and its energies count from that."]}}, "SiO₂": "It wasn't calculated, since this layer isn't shown to stay at any of these temperatures, by any of the methods."}, "comparison": {"about": "These are calculated steps on ideal slabs, and no forecast of whether or where a film grows, even where the methods agree. A rule that we built on such steps called 22 of 50 published cases of selective deposition rightly (44%), where always saying “no selectivity” gets 25. What follows comes from the same states as the rates above. The precursor's uptake is how often an empty site gains it for at least a second. Where the bound molecule stays that long, every collision is assumed to count, less any that a calculated saddle before that state turns back. Otherwise it's the collisions times the chance of its likeliest reaction that leaves its central atom there. It has a range where a product can fall back or carry that atom off, or where the whole molecule, if it ignored its neighbours, would fill most sites but leaves within a second, as the further step that uses that state up takes a second or no time. Where r²SCAN+rVV10 has a by-product leave within that second, its calculated exit is the further step, and gives no range. By our own criterion the inhibitor stays where a lone molecule takes the layer's form within 100 s at 100 Pa, and then can't return to the gas within a second. A form that loses an H to a metal, or an acidic one to a bare metallic nitride's N or a metal's adsorbed O (whose hop to the metal is assumed), stays instead unless it's over 0.2 eV uphill in free energy, with that H adsorbed or gone as H₂ at 0.1 Pa, and always where we lack the H's energy. The layer is then taken to be complete, unless heat removes one of its molecules, or takes one over the top of a scission on a metal (other than a β hydrogen's), within a second, which may only thin it, and the precursor then has no rate. Nor has it where a form that wouldn't last crosses such a top, or loses one of two fragments other than H, sooner than it returns to the gas. Otherwise, where no form stays the surface is taken to be clean, though a few molecules may still break there, and where only another form does, whose layer wasn't calculated, the precursor has no rate. A layer is full by our own cut-off on what a further molecule gains, and a missing molecule's site is as it was before the inhibitor came. Further bonds, cross-links and reactions of a molecule's leftover ligands are left out, and only a few sorts of loss were searched. A form that has given off a by-product is assumed not to return, though on a hydroxylated oxide it might, by taking a neighbouring OH's proton.", "the_inhibitor's_fate": {"TiN(100)": {"note": "These leave out a possible way of decomposing, which wasn't searched.", "r²SCAN+rVV10": ["stays", "stays", "stays"], "rev-vdW-DF2": ["stays", "stays", "stays"], "optB88-vdW": ["stays", "stays", "stays"]}, "SiO₂": {"r²SCAN+rVV10": ["reacts too slowly to stay", "reacts too slowly to stay", "reacts too slowly to stay"], "rev-vdW-DF2": ["reacts too slowly to stay", "reacts too slowly to stay", "reacts too slowly to stay"], "optB88-vdW": ["reacts too slowly to stay", "reacts too slowly to stay", "reacts too slowly to stay"], "HSE06-D3(BJ)": ["reacts too slowly to stay", "reacts too slowly to stay", "reacts too slowly to stay"], "ωB97M-V": ["reacts too slowly to stay", "reacts too slowly to stay", "reacts too slowly to stay"]}}, "log10_of_the_precursor's_uptake_on_TiN(100)_over_that_on_SiO₂": {"without the inhibitor": {"r²SCAN+rVV10": ["-6.9 to 3.4", "0.4 to 2.6", "-0.7 to 1.1"], "rev-vdW-DF2": ["-10.3 to 2.4", "-1.4 to 1.2", "-2.4 to 0.0"], "optB88-vdW": ["-5.8 to -1.6", -1.4, -2.4], "spread": [5.0, 4.0, 3.5]}}, "at_250_C": {"the inhibitor": "By r²SCAN+rVV10, on TiN(100) the inhibitor stays, and on SiO₂ it reacts too slowly to stay. On TiN(100) the layer's form lasts only if the H that it loses is carried off. On TiN(100) the layer may decompose far sooner than calculated, by a scission that wasn't searched.", "without the inhibitor": "By r²SCAN+rVV10, on TiN(100) the precursor is taken up by reacting (Ru(EtCp)(dmpd) → Ru(EtCp)* + dmpd*), at about 10^-3 s⁻¹, or at about 10^0 s⁻¹ if the product of another path (Ru(EtCp)(dmpd) → C₁₄H₁₉Ru* + H*, by C–H scission, with the H going to the face's N), which can fall back, is used up at once. On TiN(100) part of that reaction's way has no calculated top, so the rate may be too high. On SiO₂ the precursor is taken up by reacting (O–H* + Ru(EtCp)(dmpd) → O–Ru(EtCp)* + Hdmpd), at very roughly 10^-3 s⁻¹. On SiO₂ the top is approximate, so the rate is rough. Its calculated uptake is left undecided between the two by r²SCAN+rVV10 and rev-vdW-DF2, but at least tenfold faster on SiO₂ by optB88-vdW."}}, "run_times": {"about": "Measured hours of all the calculations that this pair draws on, most of which other records share. A card is a GPU.", "programs": ["dft", "dft", "PET-MAD-S 1.6.0", "dft-python", "simple-dftd3 1.7"], "r²SCAN+rVV10": {"core_hours": 2660.49, "card_hours": 1.24}, "rev-vdW-DF2": {"core_hours": 221.16}, "optB88-vdW": {"core_hours": 244.09}, "HSE06-D3(BJ)": {"core_hours": 8.54, "card_hours": 0.18}, "ωB97M-V": {"core_hours": 1.38, "card_hours": 0.46}, "searches, and other runs": {"core_hours": 1206.74, "card_hours": 0.28}}}